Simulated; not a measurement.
{"formula": "Au3BiSb", "space_group": "P-1", "property": "band gap", "method": {"name": "HSE06, without phonons or spin–orbit coupling, but for the values that name the coupling", "program": "dft", "known_error": "In our tests HSE06 closed several narrow gaps, of up to 0.3 eV, and an optical one of 0.75 eV. A zero can also be false where the real crystal has a lower symmetry."}, "values": {"band_gap_eV": 0.0, "band_gap_with_spin_orbit_eV": 0.0}, "structure": {"cell": {"a": 5.927, "b": 6.325, "c": 7.325, "alpha": 76.96, "beta": 64.43, "gamma": 66.18}, "sites": [["Au", "2i", 0.289, 0.6287, 0.2088], ["Au", "2i", 0.2983, 0.2041, 0.099], ["Au", "2i", 0.4392, 0.8193, 0.6441], ["Bi", "2i", 0.2188, 0.4293, 0.7165], ["Sb", "1a", 0, 0, 0], ["Sb", "1b", 0, 0, 0.5]], "relaxed_in": "r²SCAN", "starting_structure": "a calculated one from the Alexandria database"}, "ground_state": {"method": "r²SCAN", "program": "dft", "energy_above_hull_meV_per_atom": 99, "band_gap_eV": 0.0, "band_gap_with_spin_orbit_eV": 0.0, "magnetic_order": "none"}, "notes_on_the_results": {"notes": ["When HSE06 is made self-consistent with spin–orbit coupling, there is still no gap."]}, "run_times": {"this_property": ["HSE06 single point with band energies (10 atoms, 80 k-points, bands at 10 k-points): 62 s on 16 vCPUs (Intel Xeon).", "r²SCAN+SOC single point with band energies (10 atoms, 140 k-points, with a search for the band edges over many further k-points): 79 s on 16 vCPUs (Intel Xeon).", "HSE06+SOC single point with band energies (10 atoms, 80 k-points, bands at 5 k-points): 6.4 min on 32 vCPUs (Intel Xeon).", "Together these used 4.0 vCPU-hours."]}}